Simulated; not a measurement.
{"formula": "Zr5AgPb3", "space_group": "P6_3/mcm", "property": "relaxed structure and formation energy", "method": {"name": "r²SCAN", "program": "our DFT code", "known_error": "On alloys and other crystals with few anions or none in our tests, it missed measured formation enthalpies by 0.05 eV per atom and volumes by 1.5% on average. Its competing phases and elements may have used any of our builds. Put on one zero, their energies agreed within 0.13 meV per atom in nine of ten, but about one magnetic run in fifty ended in another state."}, "notes": ["A learned potential took the relaxation's first steps, and DFT finished it. No distortion of lower symmetry was looked for, except any that an order of spins or orbitals brings, so the crystal may be unstable against one.", "The values with spin–orbit coupling rest on a further run, with no atom moved. All the others leave it out. In our tests on six compounds, our DFT code and VASP differed by 0.01 eV per atom on average in the coupling's effect on the formation energy.", "The hull is built from a list of measured and predicted phases of these elements, in the same method. Most of those were relaxed by a learned potential and then loosely by DFT, which in a few left the potential's cell as it was.", "In our tests the cohesive energies of 22 transition metals missed by 0.4 eV per atom on average, and a compound carries its elements' errors in proportion.", "Without spin–orbit coupling, which lowers free atoms of Tl, Pb, Bi and Po, the cohesive energy is too high.", "The states at the Fermi level are averaged over about 0.1 eV.", "A label such as Zr1 counts that element's sites, in the structure's order.", "The formation energy is relative to ω-Zr (lower in r²SCAN than its usual form), fcc Ag and fcc Pb.", "Our list of phases has no other structure of this formula, so none was compared."], "values": {"formation_energy_eV_per_atom": -0.345, "energy_above_hull_meV_per_atom": 0, "cohesive_energy_eV_per_atom": 4.76, "band_gap_eV": 0.0, "states_at_fermi_level_per_eV_per_atom": 0.82, "unenhanced_sommerfeld_coefficient_mJ_per_K2_per_mol_of_atoms": 1.94, "density_g_per_cm3": 9.75, "volume_Å3_per_atom": 22.45, "magnetic_order": "none", "formation_energy_with_spin_orbit_eV_per_atom": -0.355, "band_gap_with_spin_orbit_eV": 0.0, "states_at_fermi_level_with_spin_orbit_per_eV_per_atom": 0.82, "dimensions_of_bonding": 3, "is_polar": false, "nearest_neighbours_Å": {"Zr–Ag": 2.89, "Zr–Zr": 2.99, "Zr–Pb": 3.0}, "neighbours": {"Zr1": "8 Zr (2 at 2.99 and 6 at 3.54 Å) and 6 Pb at 3.15 Å", "Zr2": "2 Ag at 2.89 Å, 5 Pb (2 at 3.00, 1 at 3.03 and 2 at 3.11 Å) and 4 Zr at 3.54 Å", "Ag": "6 Zr at 2.89 Å and 2 Ag at 2.99 Å", "Pb": "9 Zr at 3.00 to 3.15 Å"}, "shortest_distances_of_other_pairs_Å": {"Ag–Pb": 3.66, "Pb–Pb": 3.68}, "lowest_mixture_of_other_formulas": [{"formula": "Zr5Pb3", "space_group": "P6_3/mcm", "share_of_atoms": 0.889, "formation_energy_eV_per_atom": -0.376, "structure_is_from": "the Materials Project"}, {"formula": "Ag", "share_of_atoms": 0.111}], "energy_above_that_mixture_meV_per_atom": -10}, "structure": {"cell": {"a": 8.839, "c": 5.971}, "sites": [["Zr", "4d", "1/3", "2/3", 0], ["Zr", "6g", 0.2796, 0, 0.25], ["Ag", "2b", 0, 0, 0], ["Pb", "6g", 0.622, 0, 0.25]], "relaxed_in": "r²SCAN", "before_relaxation": {"source": "a calculated one from the Materials Project", "space_group": "P6_3/mcm", "cell": {"a": 8.836, "c": 5.976}, "sites": [["Zr", "4d", "1/3", "2/3", 0], ["Zr", "6g", 0.2794, 0, 0.25], ["Ag", "2b", 0, 0, 0], ["Pb", "6g", 0.6215, 0, 0.25]]}}, "notes_on_the_results": {"notes": ["The relaxed crystal is itself among the listed phases, one from the Materials Project, and the Materials Project or the COD lists a sample in its space group.", "No lower state came from starting with parallel or opposed spins. The first, coarse run had moments, which died in the relaxation."]}, "run_times": {"relaxation_and_ground_state": ["Our DFT code, r²SCAN single point, 2 runs (18 atoms): 15 s (175 k-points, light settings) and 20 s (36 k-points, spin-polarised) on 4 vCPUs (AMD EPYC).", "Our DFT code, r²SCAN single point, 9 runs (18 atoms): from 10 s to 38 s (both of those: 175 k-points, spin-polarised, light settings) on 16 vCPUs (AMD EPYC), summing to 3.3 min.", "Our DFT code, r²SCAN relaxation, 2 runs (18 atoms, 175 k-points, spin-polarised, 5 steps): 42 to 43 s each on 16 vCPUs (AMD EPYC).", "Our DFT code, r²SCAN single point with band energies (18 atoms, 175 k-points, bands at 78 k-points): 18 s on 16 vCPUs (AMD EPYC).", "Our DFT code, r²SCAN single point with density of states (18 atoms, 80 k-points, 640-point k-mesh for the density of states): 15 s on 16 vCPUs (AMD EPYC).", "Our DFT code, r²SCAN+SOC single point with density of states (18 atoms, 80 k-points, 640-point k-mesh for the density of states): 47 s on 16 vCPUs (AMD EPYC).", "Together these used 1.7 vCPU-hours."]}}